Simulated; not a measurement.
{"formula": "Cs4PaU3S12", "space_group": "Im-3m", "property": "refractive index and optical absorption", "method": {"name": "r²SCAN+rVV10 by independent particles, moved to HSE06's gap, without excitons, local fields, phonons or spin–orbit coupling", "program": "dft", "known_error": "We have no test on magnets, and in our tests on 54 other crystals with direct gaps over 1.2 eV, it missed the refractive index measured below the gap by 3% on average."}, "notes": ["Spin–orbit coupling, which is left out, splits a partly filled f shell, and may change the gap and this spectrum markedly.", "The onsets share the error of HSE06's gap. We have no test on such magnets, and in our tests on four magnetic dioxides of actinides HSE06 missed the measured gap by 0.3 eV on average.", "The remaining notes are on the crystal's structure and ground state.", "Few compounds of Pa have been made, so a missing competing phase is likelier than usual.", "A partly filled 5f shell has several states in r²SCAN, and a calculation can end in one that is up to 0.1 eV per atom above the lowest, with another gap and another ranking of the magnetic orders.", "The ground state's moments on uranium are the spins alone, without the orbital moments that spin–orbit coupling brings. The real moments on uranium, and their order, may be quite different, or they may vanish.", "r²SCAN puts the filled 5f levels of uranium too high and the empty ones too low, so the real gap may be much wider than r²SCAN's.", "With spin–orbit coupling a gap in r²SCAN+rVV10 is usually too narrow, so it needn't be nearer the real one than the gap without.", "r²SCAN+rVV10 can choose the wrong magnetic order, or give one to a crystal that really has none."], "caution": "Some of these results are doubtful; see the notes after them.", "values": {"refractive_index_at_long_wavelengths": 2.78, "electronic_permittivity": 7.75, "refractive_index_at_589_nm": 2.88, "abbe_number": null, "onset_of_direct_absorption_at_1_per_μm_eV": 1.6, "onset_above_band_gap_eV": 0.0, "onset_of_direct_absorption_at_10_per_μm_eV": 1.7, "direct_absorption_at_589_nm_per_μm": 26, "efficiency_of_an_ideal_solar_cell_0.5_μm_thick_by_direct_absorption_percent": 30.4}, "structure": {"cell": {"a": 10.465}, "sites": [["Cs", "8c", 0.25, 0.25, 0.25], ["Pa", "2a", 0, 0, 0], ["U", "6b", 0, 0.5, 0.5], ["S", "12d", 0.25, 0, 0.5], ["S", "12e", 0.251, 0, 0]], "relaxed_in": "r²SCAN+rVV10", "starting_structure": "a calculated one from the Alexandria database"}, "ground_state": {"method": "r²SCAN+rVV10", "program": "dft", "energy_above_hull_meV_per_atom": 0, "magnetic_order": "antiferromagnetic", "kind_of_order_is_decided_in_this_method": false}, "notes_on_the_results": {"notes": ["Every transition is moved up by 0.59 eV, which makes the least direct gap 1.60 eV, as in HSE06. That is also its band gap. The calculated cell, of 40 atoms, is nearly 8 copies of a smaller one, whose bands it folds together, so the least direct gap here may be an indirect gap of that smaller cell.", "The transition across r²SCAN+rVV10's least direct gap is weak: its Kane energy 2|p|²/m is 0.77 eV, as a mean over polarisations. Several states lie at each end, and the Kane energy is summed over those at one end. The first transition at that point whose mean Kane energy is 1 eV or more lies 0.17 eV higher.", "Up to 9 eV, the mean ε₂, smoothed by 0.1 eV, has peaks of 7.5 at 2.0 eV, 7.4 at 4.5 eV, 4.1 at 6.5 eV and 5.4 at 8.2 eV.", "Light of 589 nm lies above the direct gap, so the index there is the real part of a complex one, which we haven't tested and which can change fast with the wavelength. The index doesn't rise from 656 nm to 486, where it is 3.38 and 2.48, so it has no Abbe number.", "Sunlight (AM1.5G) offers 25.5 mA/cm² above the band gap of 1.60 eV, of which a film 500 nm thick on a mirror, with no reflection at its front, absorbs 25.4. With only the radiative loss of a perfect absorber with that gap, a film's efficiency would be 30.4%.", "In a magnet one shift for all transitions is crude, and those within an ion's own shell, which colour many such crystals, are missing. With Pa and uranium, spin–orbit coupling could lower the edge by anything from almost nothing to about 1.2 eV, and no value from this spectrum is corrected for that. If p, d or f levels of Pa and uranium form a band edge, spin–orbit coupling mixes them, which can brighten a weak or forbidden transition, though not one that parity forbids. r²SCAN+rVV10 misplaces the f levels of Pa and uranium, so the transitions from or to them are unreliable.", "The remaining notes are on the crystal's structure and ground state.", "The ground state's band edges weren't searched for again with spin–orbit coupling, so its gap with that may be too wide.", "Its orders lie further apart than couplings of spins could put them, mostly by their fillings of the 5f orbitals, so the order is in doubt."]}, "run_times": {"this_property": ["HSE06 single point with band energies, 2 runs (40 atoms, 4 k-points, bands at 2 k-points, spin-polarised): 6.2 to 20 min each on 32 vCPUs (Intel Xeon).", "PBEsol+U single point, 2 runs (40 atoms, 4 k-points, spin-polarised): 72 s to 4.3 min each on 4 vCPUs (Intel Xeon).", "PBEsol+U search for the lowest filling of the orbitals (40 atoms, 4 k-points, spin-polarised, light settings): 11 min on 16 vCPUs (AMD EPYC).", "r²SCAN+rVV10 single point with independent-particle optics, 2 runs (40 atoms, 32 k-points, spin-polarised): 69 s (1 k-point for the optics, 158 empty bands) and 34 min (298 empty bands, k·p interpolation between the k-points) on 16 vCPUs (AMD EPYC).", "Together these used 26 vCPU-hours."]}}